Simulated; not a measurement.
{"formula": "CoZn6", "space_group": "Cmmm", "property": "plasma frequency and Fermi velocity", "method": {"name": "r²SCAN", "program": "The DFT code and BoltzTraP2 26.3.1", "known_error": "In our tests on 28 metals, its plasma frequencies missed the measured ones by 13% in the median and were mostly too high, most of all in the magnets Fe and FeSn, at 1.7 and 2.6 times the measured."}, "notes": ["BoltzTraP2 interpolated the bands from 2314 irreducible k-points. The sums over the Fermi surface are at 300 K, without spin–orbit coupling, averaged over magnetic domains. The plasma frequency is Drude's, unscreened. All electrons are taken to have one mean free path λ, which isn't calculated. Correlations that make electrons heavier are left out.", "These are the figures of the magnetic order that is given, and can change much with that order.", "The remaining notes are on the crystal's structure and ground state.", "r²SCAN puts the magnetic metals Cr, Fe and Co too low in energy beside many of their compounds, so one that has been made can seem unstable, most of all where that element is among its competing phases.", "r²SCAN can give a metal moments that are too large, or that the real one lacks, and can choose the wrong order."], "caution": "The crystal's structure or ground state is in some doubt; see the notes after the results.", "structure": {"cell": {"a": 6.53, "b": 7.693, "c": 3.938}, "sites": [["Co", "2a", 0, 0, 0], ["Zn", "4e", 0.25, 0.25, 0], ["Zn", "4h", 0.3049, 0, 0.5], ["Zn", "4j", 0, 0.2039, 0.5]], "relaxed_in": "r²SCAN", "starting_structure": "a calculated one from the Alexandria database"}, "values": {"plasma_frequency_eV": 3.73, "rms_fermi_velocity_1e5_m_per_s": 5.15, "resistivity_times_mean_free_path_1e-16_ohm_m2": 20.3, "lowest_plasma_frequency_eV": 2.65, "highest_plasma_frequency_eV": 4.51, "resistivity_times_mean_free_path_along_best_axis_1e-16_ohm_m2": 14.2, "resistivity_times_mean_free_path_along_worst_axis_1e-16_ohm_m2": 33.7}, "ground_state": {"method": "r²SCAN", "program": "dft", "energy_above_hull_meV_per_atom": 53, "magnetic_order": "antiferromagnetic"}, "notes_on_the_results": {"notes": ["The plasma frequency is 4.51 eV along b, 3.79 along c and 2.65 along a, with a root mean square of 3.73. On their own k-mesh, these sums have 0.28 states per eV and atom at the Fermi level.", "The resistivity times λ is 14.2 × 10⁻¹⁶ Ω m² along b, 20.9 along c and 33.7 along a, with a harmonic mean of 20.3.", "The remaining notes are on the crystal's structure and ground state.", "The crystal's relaxation moved far from the starting structure.", "The crystal's relaxation began in space group Cmcm with 14 atoms in the primitive cell, and ended within 0.03 Å of the higher symmetry of space group Cmmm."]}, "run_times": {"this_property": ["r²SCAN single point with band energies, 9 runs (14 atoms, 480 k-points, spin-polarised): from 37 s (bands at 116 k-points) to 93 s (bands at 771 k-points) on 16 vCPUs, summing to 9.5 min.", "BoltzTraP2, band interpolation and Boltzmann transport, 4 runs (14 atoms, 12 bands): from 6 s (116 irreducible k-points) to 39 s (2,314 irreducible k-points) on 4 vCPUs (AMD EPYC), summing to 68 s.", "Together these used 2.6 vCPU-hours."]}}